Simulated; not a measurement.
{"formula": "Ga2O3", "space_group": "C2/m", "property": "a dopant's or impurity's charge states, levels and formation energy", "of": {"defect": "Sb on Ga's site", "site": ["Ga", "4i", 0.3413, 0, 0.1856]}, "series": ["Guests on Ga's site in Ga2O3 (C2/m)", "Sb on Ga's site in different crystals"], "results": {"r²SCAN": {"method": {"name": "r²SCAN supercell at one k-point, searched from several starting structures in PBEsol, corrected for its size, and set against HSE06's band edges, with the energies of the states that are stable or nearly so from a larger supercell of 160 atoms", "program": "VASP 6.6.1 for the supercells and the alignment of the band edges, and our DFT code for the host's permittivities, gap in HSE06 and competing phases, with our own scripts for the search, the relaxations and the size correction", "known_error": "As it's run here, against 16 measured levels of s and p elements on a site (12 in Si or Ge), this method was 0.09 eV off on average, or 7% of the gap (34% at worst), where guessing mid-gap is 31% off. That passed our mark. It gave no value for 2 more. The tests of the method as it's run here weren't blind: the calculation, and our rules for which values count, were refined after results on those cases had been seen, though nothing was fitted to them. Formation energies were checked only for 8 interstitial 3d metals in Si, and were 0.43 eV (16%) from measured ones on average, and mostly too low.", "formation_energies": "They are VASP's, all raised by 0.08 eV, which is our DFT code's difference from it on single points at a charge of +2, each with its own elements. That is because VASP's PAW files here are lighter."}, "values": {"host_band_gap_in_HSE06_eV": 4.2, "stable_charges": null, "transition_levels": [{"charges": "+2/+1", "above_valence_band_eV": null, "below_conduction_band_eV": null}, {"charges": "+1/0", "above_valence_band_eV": null, "below_conduction_band_eV": null}], "formation_energy_with_fermi_level_at_valence_band_top_eV": {"+2": -4.75, "+1": null, "0": 2.24}, "formation_energy_with_fermi_level_in_mid_gap_eV": -0.56, "growth_for_these_energies": {"favours_the_defect": "most", "chemical_potentials_from_elements_at_0_K_eV": {"Sb": 0.0, "Ga": -1.69}, "in_equilibrium_with": ["solid Ga₄Sb₂O₉ (structure by analogy)"]}, "unpaired_electrons": {"+2": 0, "+1": 1, "0": 0}}, "bader_charges": {"method": "Bader's partition of r²SCAN's density in our DFT code, on VASP's structures and spins, in units of e. They are usually much smaller than formal charges.", "by_the_cell's_charge": {"+2": {"guest": 3.11, "atom_that_it_replaces": 2.03, "nearest_neighbours": [{"element": "O", "count": 6, "mean_charge": -1.31, "in_the_perfect_crystal": -1.33}]}, "0": {"guest": 2.07, "atom_that_it_replaces": 2.03, "nearest_neighbours": [{"element": "O", "count": 6, "mean_charge": -1.33, "in_the_perfect_crystal": -1.33}]}}}, "second_code": {"method": "Our DFT code repeated the stable states in r²SCAN as single points on VASP's structures and spins, with its own PAW files and its own energies of the elements. It then searched each for a lower electronic state, with the spin free and the atoms held. The structures, the band edges, any change in a larger supercell and any hydrogen-like estimate are taken from the first calculation, so those aren't checked. For a localised carrier only the closed shell at its structure was repeated, since its energy is taken from that.", "formation_energy_from_the_elements_in_mid_gap": {"VASP_eV": 1.06, "dft_eV": 1.14, "difference_as_percent": 7.5}, "search_by_charge": {"+2": "It found no state more than 0.05 eV lower.", "0": "It found no state more than 0.05 eV lower."}}}, "HSE06": {"method": {"name": "HSE06 supercell at one k-point, with the atoms relaxed from where r²SCAN left them after a search in PBEsol, and corrected for its size, with r²SCAN's changes of energy in a larger supercell of 160 atoms", "program": "Our DFT code, after the semilocal runs in VASP 6.6.1, with our own scripts for the search, the relaxations and the size correction", "known_error": "As it's run here, against 18 measured levels of s and p elements on a site (13 in Si or Ge), this method was 0.08 eV off on average, or 9% of the gap (36% at worst), and mostly too high, where guessing mid-gap is 32% off. That passed our mark. The tests of the method as it's run here weren't blind: the calculation, and our rules for which values count, were refined after results on those cases had been seen, though nothing was fitted to them."}, "values": {"host_band_gap_eV": 4.21, "stable_charges": [2, 0], "further_charges_may_be_stable": true, "transition_levels": [{"charges": "+2/0", "above_valence_band_eV": 3.54, "below_conduction_band_eV": 0.66}]}}, "DD-RSH-CAM": {"method": {"name": "DD-RSH-CAM supercell at one k-point, with the atoms relaxed from where r²SCAN left them after a search in PBEsol, and corrected for its size, with r²SCAN's changes of energy in a larger supercell of 160 atoms", "program": "Our DFT code, after the semilocal runs in VASP 6.6.1, with our own scripts for the search, the relaxations and the size correction", "known_error": "As it's run here, against 16 measured levels of s and p elements on a site (13 in Si or Ge), this method was 0.10 eV off on average, or 10% of the gap (42% at worst), and mostly too high, where guessing mid-gap is 31% off. That passed our mark. It gave no value for 2 more. The tests of the method as it's run here weren't blind: the calculation, and our rules for which values count, were refined after results on those cases had been seen, though nothing was fitted to them."}, "values": {"host_band_gap_eV": 5.72, "stable_charges": [2, 0], "further_charges_may_be_stable": true, "transition_levels": [{"charges": "+2/0", "above_valence_band_eV": 4.77, "below_conduction_band_eV": 0.96}]}}}, "agreement": "The functionals HSE06 and DD-RSH-CAM agree that this defect can turn positive (a donor level), and that it is stable at a charge of +2 and 0. A level counts here however deep it is, and needn't dope the crystal. Further charges may be stable in each. The defect has no settled list of charges in r²SCAN. The one level that can be compared is (+2/0): HSE06 and DD-RSH-CAM put it 84% and 83% of the way up their gaps, and differ by 1% of the gap. Levels that aren't settled in r²SCAN are left out of this comparison, and may differ more. These results aren't independent: the hybrids start from r²SCAN's structures and spins, or from each other's, and try no other charge, and r²SCAN takes HSE06's band edges.", "formation_energy_from_the_elements_in_mid_gap": {"about": "The guest comes from its element at 0 K, and any atom that it replaces returns to its own, so no compound limits their chemical potentials. The Fermi level is in the middle of HSE06's gap, and each method has its own lowest charge there. The elements have r²SCAN's structures and magnetic orders in each method, but for weak moments and moves worth under 0.05 eV, and any change that r²SCAN found in a larger supercell is added in each. Unless it's noted otherwise, the r²SCAN and rev-vdW-DF2 values are VASP's, shifted by our DFT code's difference from it on single points in r²SCAN. The HSE06 value comes from the same code and supercells as its levels, with no dispersion forces. The rev-vdW-DF2 value comes from single points in VASP on r²SCAN's structures and spins, at each charge within 0.5 eV of the lowest in r²SCAN. HSE06's and rev-vdW-DF2's formation energies haven't been checked against measurements.", "r²SCAN": {"program": "VASP, shifted towards our DFT code", "charge": 2, "energy_eV": 1.14}, "HSE06": {"program": "our DFT code", "charge": 2, "energy_eV": 1.15, "by_charge_with_fermi_level_at_valence_band_top_eV": {"+2": -3.05, "0": 4.03}}, "rev-vdW-DF2": {"program": "VASP, shifted towards our DFT code", "charge": 2, "energy_eV": 1.26}, "agreement": {"on_the_sign": "they agree", "spread_eV": 0.12, "spread_as_percent_of_the_mean_size": 10}}, "explaining_quantities": {"about": "These are for the first supercell, and the charges that came out stable, except those whose energy is only an estimate. Each functional relaxes from the last one's structure, and stops once it's predicted to gain under 8 meV more (16 in r²SCAN, after its first step), so distances may be a few hundredths of an Å off its own minimum, or still the last one's. One k-point can split bonds that should be equal, by as much as 6% for a soft centre in a narrow gap, and so a splitting of that size doesn't show a real distortion. A guest's move off its site may be false too. Orbitals are Kohn–Sham ones at the supercell's one k-point, which misses the band edges, and count from that functional's own valence-band top with no correction for the cell's charge, so they aren't transition levels. The nearest atoms needn't all be bonded.", "host_band_edges_on_r²SCAN's_structure_with_the_mean_potentials_aligned": {"r²SCAN": {"valence_band_top_eV": 0.0, "conduction_band_bottom_eV": 3.0}, "HSE06": {"valence_band_top_eV": -0.86, "conduction_band_bottom_eV": 3.34}}, "host_static_permittivity_in_r²SCAN_principal_values": [10.1, 10.5, 12.4], "r²SCAN": {"moments_and_shares": "within VASP's atomic spheres", "nearest_atoms_of_the_replaced_atom_Å": {"O": [1.94, 1.95, 1.95, 2.01, 2.07, 2.07]}, "by_charge": {"+2": {"is_settled": false, "nearest_atoms_Å": {"O": [1.96, 1.96, 1.96, 2.0, 2.02, 2.02]}, "guest_off_its_site_Å": 0.03, "largest_move_of_a_host_atom_Å": 0.09, "the_cell's_moment_μB": 0, "highest_filled_orbital": {"eV": -0.13, "percent_on_the_guest": 0}, "lowest_empty_orbital": {"eV": 3.44, "percent_on_the_guest": 12}}, "+1": {"is_settled": false, "nearest_atoms_Å": {"O": [2.07, 2.07, 2.07, 2.11, 2.15, 2.16]}, "guest_off_its_site_Å": 0.05, "largest_move_of_a_host_atom_Å": 0.16, "percent_of_the_trapped_carrier_on_the_guest": 30}, "0": {"is_settled": false, "nearest_atoms_Å": {"O": [2.17, 2.19, 2.19, 2.21, 2.28, 2.28]}, "guest_off_its_site_Å": 0.15, "largest_move_of_a_host_atom_Å": 0.34, "the_cell's_moment_μB": 0, "highest_filled_orbital": {"eV": 2.21, "percent_on_the_guest": 28}, "lowest_empty_orbital": {"eV": 4.07, "percent_on_the_guest": 3}}}}, "HSE06": {"moments_and_shares": "Hirshfeld's and Voronoi's, in our DFT code", "nearest_atoms_of_the_replaced_atom_Å": {"O": [1.94, 1.94, 1.94, 2.01, 2.08, 2.08]}, "by_charge": {"+2": {"nearest_atoms_Å": {"O": [1.95, 1.95, 1.96, 1.99, 2.02, 2.02]}, "guest_off_its_site_Å": 0.03, "largest_move_of_a_host_atom_Å": 0.1, "the_cell's_moment_μB": 0, "highest_filled_orbital": {"eV": -0.14, "percent_on_the_guest": 0}, "lowest_empty_orbital": {"eV": 4.68, "percent_on_the_guest": 8}}, "0": {"nearest_atoms_Å": {"O": [2.17, 2.19, 2.19, 2.22, 2.29, 2.29]}, "guest_off_its_site_Å": 0.14, "largest_move_of_a_host_atom_Å": 0.33, "the_cell's_moment_μB": 0, "highest_filled_orbital": {"eV": 2.6, "percent_on_the_guest": 27}, "lowest_empty_orbital": {"eV": 5.28, "percent_on_the_guest": 2}}}}, "DD-RSH-CAM": {"moments_and_shares": "Hirshfeld's and Voronoi's, in our DFT code", "nearest_atoms_of_the_replaced_atom_Å": {"O": [1.94, 1.94, 1.94, 2.01, 2.08, 2.08]}, "by_charge": {"+2": {"nearest_atoms_Å": {"O": [1.95, 1.95, 1.95, 1.98, 2.0, 2.0]}, "guest_off_its_site_Å": 0.04, "largest_move_of_a_host_atom_Å": 0.1, "the_cell's_moment_μB": 0, "highest_filled_orbital": {"eV": -0.14, "percent_on_the_guest": 0}, "lowest_empty_orbital": {"eV": 6.29, "percent_on_the_guest": 6}}, "0": {"nearest_atoms_Å": {"O": [2.18, 2.18, 2.18, 2.2, 2.29, 2.29]}, "guest_off_its_site_Å": 0.1, "largest_move_of_a_host_atom_Å": 0.31, "the_cell's_moment_μB": 0, "highest_filled_orbital": {"eV": 3.12, "percent_on_the_guest": 29}, "lowest_empty_orbital": {"eV": 6.85, "percent_on_the_guest": 2}}}}}, "structure": {"host": {"relaxed_in": "r²SCAN", "relaxed_by": "our DFT code", "cell": {"a": 12.256, "b": 3.04, "c": 5.809, "beta": 103.81}, "sites": [["Ga", "4i", 0.0905, 0, 0.2948], ["Ga", "4i", 0.3413, 0, 0.1856], ["O", "4i", 0.1642, 0, 0.6091], ["O", "4i", 0.1733, 0, 0.0635], ["O", "4i", 0.4963, 0, 0.7562]], "starting_structure": "a measured one from the Crystallography Open Database"}, "defect_in_r²SCAN": {"supercell_vectors_Å": [[7.517, 1.52, -5.638], [-6.128, 7.599, -0.002], [4.74, 7.599, 5.643]], "the_16_nearest_atoms_from_the_guest_by_charge_Å": {"+2, not settled": [["O", -0.33, -1.52, 1.19], ["O", -0.34, 1.52, 1.2], ["O", 1.93, 0.0, 0.36], ["O", -1.9, 0.0, -0.61], ["O", 0.17, 1.48, -1.36], ["O", 0.17, -1.48, -1.37], ["Ga", -0.02, 3.13, 0.02], ["Ga", -0.01, -3.13, 0.02], ["Ga", -1.78, -1.56, -2.13], ["Ga", -1.79, 1.56, -2.12], ["O", 1.11, 0.0, 3.19], ["Ga", -3.32, 0.0, 0.67], ["Ga", 0.13, -1.54, 3.03], ["Ga", 0.12, 1.53, 3.03], ["Ga", 2.95, 1.57, 0.65], ["Ga", 2.96, -1.57, 0.66]], "+1, not settled": [["O", -0.41, -1.64, 1.19], ["O", -0.42, 1.64, 1.18], ["O", 2.04, 0.0, 0.33], ["O", -1.97, 0.0, -0.74], ["O", 0.15, -1.57, -1.47], ["O", 0.15, 1.57, -1.47], ["Ga", -0.01, -3.13, -0.04], ["Ga", -0.01, 3.13, -0.05], ["Ga", -1.78, -1.55, -2.17], ["Ga", -1.78, 1.56, -2.17], ["O", 1.09, 0.0, 3.12], ["Ga", 0.12, 1.55, 2.96], ["Ga", 0.12, -1.55, 2.97], ["Ga", -3.32, 0.0, 0.59], ["Ga", 2.98, 1.57, 0.6], ["Ga", 2.98, -1.57, 0.6]], "0, not settled": [["O", 2.17, 0.01, 0.19], ["O", -0.51, 1.8, 1.14], ["O", -0.51, -1.8, 1.15], ["O", -2.03, 0.0, -0.89], ["O", 0.15, -1.63, -1.58], ["O", 0.14, 1.64, -1.58], ["Ga", 0.0, -3.13, -0.14], ["Ga", 0.0, 3.13, -0.16], ["O", 1.09, 0.0, 2.96], ["Ga", -1.75, 1.54, -2.25], ["Ga", -1.75, -1.54, -2.25], ["Ga", 0.12, 1.57, 2.85], ["Ga", 0.11, -1.58, 2.85], ["Ga", -3.3, -0.01, 0.47], ["Ga", 3.02, -1.57, 0.51], ["Ga", 3.02, 1.58, 0.5]]}}}, "notes": {"on all the methods": ["Charges from +2 to 0 were calculated, in a supercell of 80 atoms whose images lie 9.5 Å apart. There, at one mean-value k-point, away from Γ, VASP relaxed 42 defect structures with PBEsol, and then, with r²SCAN, the best at each charge that the defect held. A relaxation stops, often at its first step in the second functional, once it is predicted to gain under 4 meV more in the first or 8 meV in the second (16 after its first step), and that gain is counted. One that runs out of steps may have up to 50 meV left. The size correction (after Kumagai and Oba) uses a static permittivity of 10.1 to 12.5 by axis. Of the structures in PBEsol, 12 began from random distortions on the reported site, at charges of +2, +1 and 0. Where PBEsol left other forms near the best there, the lowest few were relaxed in r²SCAN too. That stage found no clearly lower state that is counted. Each of two sites of Ga had its own search through the charges. The numbers here are for the site Ga2, on which the defect costs least in PBEsol at a charge of +2.", "No run was made at a negative charge, since the search stops where PBEsol shows no level of the defect's own for more electrons, so such a state isn't ruled out.", "The levels on the other site are only for information, and are from r²SCAN's energies in the first supercell, counted from HSE06's valence-band top. On Ga1 it costs 1.38 eV more in mid-gap, and has (+2/+1) at 2.79 eV; (+1/0) at 3.13 eV.", "Only the nearest neighbours are listed, so longer bonds may be left out.", "An element's sites are numbered in the order in which the structure lists them.", "Every value leaves out spin–orbit coupling, which in r²SCAN hardly changes the host's gap.", "The host was relaxed with its symmetry kept. On a coarser k-mesh that both codes took, VASP's gap with the supercell's PAW files differs from our DFT code's in HSE06 by −0.022 eV (−0.5%), and in DD-RSH-CAM by −0.020 eV (−0.4%).", "DD-RSH-CAM's share of exact exchange comes from the electronic permittivity in r²SCAN, and wasn't made self-consistent. Fitted to the screening in the random-phase approximation on r²SCAN's bands, its inverse range is 1.48 Å⁻¹.", "The search can still miss a lower structure. In 91 settled defects of a random sample, twelve further random starting structures at each charge that they held lowered the least energy at some Fermi level by over 0.1 eV in 11, in r²SCAN's first supercell. The median of those falls was 0.4 eV (17% of the gap), and the largest 1.9 eV. Counting unstable charges too, 27 of 424 states fell by over 0.1 eV. This record's values include no such further random structures.", "To scale any error here, 0.1 eV is 2.4% of this crystal's gap in HSE06. The tests and other runs of ours that the methods' notes cite mostly used earlier builds of the programs."], "on r²SCAN": ["Aligned by the mean electrostatic potential, HSE06's valence-band top lies 0.86 eV below r²SCAN's, and its conduction-band bottom 0.34 eV above r²SCAN's, whose gap is 3.00 eV with the supercell's settings. Unless it is said below, a deep level stays put while those edges move, so its depth changes by that edge's shift.", "With r²SCAN, VASP also relaxed the states that are stable or nearly so in a larger supercell, of 160 atoms whose images lie 12.2 Å apart, and corrected them likewise. That changed their energies by −0.01 eV at +2, 0.00 eV at +1 with the electron trapped and −0.02 eV at 0. The results include those changes, while the structures and the relaxation that follows a capture are the first cell's. Any other charge takes the change of the nearest one that was repeated without a trapped carrier. Counting from the valence-band top, the first cell alone gave (+2/+1) at 3.16 eV; (+1/0) unsettled at 3.85 eV. Not all of that is settled.", "The charges' crossing (+2/0) lies 3.50 eV above the valence-band top.", "At a charge of +2, it has 6 O at 1.96 to 2.02 Å, where Ga had 6 O at 1.94 to 2.08 Å. At a charge of 0, it has 6 O at 2.17 to 2.28 Å, where Ga had 6 O at 1.94 to 2.08 Å. At a charge of +1 the defect has the localised electron. 30% of its orbital is on one Sb, with 53% in all on six O nearby. The Sb's 6 bonds to O, of 1.96 to 2.02 Å, lengthen by between 0.10 and 0.14 Å.", "The following capture's numbers are only for information, and aren't settled, since the energy of one of its two charges isn't. At a charge of +1 the defect can capture a hole from the valence-band top, which frees 3.16 eV. The atoms then move, by 1.6 amu^½ Å in mass-weighted distance, and give 1.26 eV to phonons, so the emission peaks at 1.90 eV. Of that relaxation, 0.35 eV is the correction for the cell's size, mostly for the ions' polarisation beyond it. The motion and its forces are only those within the cell. By the forces that set off that motion, the phonons' mean energy is 71 meV, and so the Huang–Rhys factor is 18. That makes the band 0.70 eV wide at half its height in the cold, and 0.75 eV at 300 K. The two states' parabolas cross 0.72 eV up, which is the classical barrier to capture without light. Any error in HSE06's gap passes into these energies.", "At a charge of +1 the electron is loosely trapped. In our tests such ones came out up to 1.1 eV deeper than in HSE06, so that charge's energy and levels aren't settled.", "These numbers aren't settled, and are only for information. The charges that came out stable are +2, +1 and 0. With the Fermi level at the valence-band top, the formation energy came out at −1.59 eV at a charge of +1. A localised carrier's energy is from an orbital of the distorted cell without it, and moves with its band edge from r²SCAN to HSE06. Counted from the valence-band top, the runs put the level (+2/+1) at 3.16 eV and the level (+1/0) at 3.83 eV.", "O₂ is taken as no richer than at 1000 K and 1 bar, and all else is at 0 K. With the Fermi level less than 2.38 eV above the valence-band top its energy is below zero, so it would form until it had pushed the Fermi level back.", "HSE06 often makes so wide a gap too narrow, by a few tenths of an eV or, in the widest, by over 2 eV, so levels may lie further from one edge or both than is given, and one just inside the true gap may be missed. The edges' error also passes into the formation energies of charged states, and of those with a shallow or localised carrier.", "The chemical potentials rest on energies at 0 K in r²SCAN, by our DFT code, of the elements, the host and any competing phases, each relaxed within its symmetry and searched for lower magnetic states in small cells. Those phases were picked from lists of known and predicted crystals by earlier calculations and learned potentials' estimates, so one may have been missed. Unmeasured cells that seem to be only the host with a little of the guest weren't counted.", "The formation energy depends only on the difference between the two chemical potentials, and other pairs may give the same.", "The potentials depend on a compound of which our lists have no measured structure. If it isn't really so stable, the defect would usually cost less."], "on HSE06": ["Our DFT code then relaxed the perfect cell and four of the defect's structures in HSE06, on the same lattice. The perfect cell's atoms moved by up to 0.02 Å, which gained 0.03 eV, and the defect's structures were given the same moves beforehand. The valence-band top and the gap of 4.21 eV are HSE06's by our DFT code for the crystal's own cell, whose atoms were relaxed likewise, but on a k-mesh and with its symmetry kept. That widened the gap by 0.01 eV.", "At each structure's end our DFT code searched for a lower electronic state, with the net spin free. The atoms were held in that search, so it can miss a state that is lower only once they have moved. For the states that count it found none more than 0.03 eV lower.", "With r²SCAN, VASP also relaxed the states that are stable or nearly so in a larger supercell, of 160 atoms whose images lie 12.2 Å apart, and corrected them likewise. That changed their energies by −0.01 eV at +2, 0.00 eV at +1 and −0.02 eV at 0. HSE06 wasn't run in that cell, and its energies at those charges are given the same changes. Any other charge takes the change of the nearest one that was repeated without a trapped carrier. Where its own electron is spread and not trapped, that state takes the change of the one without it.", "As the Fermi level rises through the gap, the defect's charge goes from +2 to 0. (+2/0) lies 3.54 eV above the valence-band top and 0.66 eV below the conduction-band bottom. It takes more than one electron at once (negative U), and there the charge +1 lies 0.19 eV higher. No negative state was found to be stable in the gap.", "Counting from the valence-band top, the study from r²SCAN's energies, in HSE06's gap of 4.20 eV on r²SCAN's structure, has (+2/+1) at 3.16 eV; (+1/0) unsettled at 3.83 eV. That study's energy at a charge of +1 isn't plain r²SCAN's, whose self-interaction tends to spread a carrier. The trapped electron's energy is taken from its orbital, as calculated in the same structure without that carrier. Not all of that study's levels are settled.", "At a charge of +2, it has 6 O at 1.95 to 2.02 Å, where Ga had 6 O at 1.94 to 2.08 Å. At a charge of 0, it has 6 O at 2.17 to 2.29 Å, where Ga had 6 O at 1.94 to 2.08 Å.", "The defect's own relaxation in HSE06 gained 0.02 eV at +2, 0.01 eV at +1 and 0.02 eV at 0. With self-interaction taken out, the study in r²SCAN traps an electron 1.03 eV from the conduction-band bottom, at a charge of +1. Methods can differ by half an eV or more on such a carrier, even on one structure.", "The following capture's numbers are only for information, and aren't settled, since one of its two states isn't counted as stable. At a charge of 0 the defect can capture a hole from the valence-band top, which frees 3.35 eV. The atoms then move, by 2.1 amu^½ Å in mass-weighted distance, and give 1.20 eV to phonons, so the emission peaks at 2.15 eV. Of that relaxation, 0.35 eV is the correction for the cell's size, mostly for the ions' polarisation beyond it. The motion and its forces are only those within the cell. By the forces that set off that motion, the phonons' mean energy is 63 meV, and so the Huang–Rhys factor is 19. That makes the band 0.65 eV wide at half its height in the cold, and 0.71 eV at 300 K. The two states' parabolas cross 0.96 eV up, which is the classical barrier to capture without light. Any error in HSE06's gap passes into these energies. This capture is at the level (+1/0), 3.35 eV above the valence-band top and 0.86 eV below the conduction-band bottom. That isn't among the levels above, since the state at a charge of +1 misses being stable by 0.19 eV where it comes nearest. In that state, with one unpaired electron, it has 6 O at 2.05 to 2.15 Å, where Ga had 6 O at 1.94 to 2.08 Å.", "HSE06 often makes so wide a gap too narrow, by a few tenths of an eV or, in the widest, by over 2 eV, so levels may lie further from one edge or both than is given, and one just inside the true gap may be missed."], "on DD-RSH-CAM": ["Our DFT code then relaxed the perfect cell and four of the defect's structures in DD-RSH-CAM, on the same lattice. The perfect cell's atoms moved by up to 0.06 Å, which gained 0.18 eV, and the defect's structures were given the same moves beforehand. The valence-band top and the gap of 5.72 eV are DD-RSH-CAM's by our DFT code for the crystal's own cell, whose atoms were relaxed likewise, but on a k-mesh and with its symmetry kept. That widened the gap by 0.04 eV. DD-RSH-CAM's share of exact exchange falls from 100% at short range to 26% at long range, which is the inverse of the crystal's electronic permittivity, and is half way between at 0.3 Å.", "At each structure's end our DFT code searched for a lower electronic state, with the net spin free. The atoms were held in that search, so it can miss a state that is lower only once they have moved. For the states that count it found none more than 0.03 eV lower.", "With r²SCAN, VASP also relaxed the states that are stable or nearly so in a larger supercell, of 160 atoms whose images lie 12.2 Å apart, and corrected them likewise. That changed their energies by −0.01 eV at +2, 0.00 eV at +1 and −0.02 eV at 0. DD-RSH-CAM wasn't run in that cell, and its energies at those charges are given the same changes. Any other charge takes the change of the nearest one that was repeated without a trapped carrier. Where its own electron is spread and not trapped, that state takes the change of the one without it.", "As the Fermi level rises through the gap, the defect's charge goes from +2 to 0. (+2/0) lies 4.77 eV above the valence-band top and 0.96 eV below the conduction-band bottom. It takes more than one electron at once (negative U), and there the charge +1 lies 0.26 eV higher. No negative state was found to be stable in the gap.", "Counting from the valence-band top, the study from r²SCAN's energies, in HSE06's gap of 4.2 eV, has (+2/+1) at 3.16 eV; (+1/0) unsettled at 3.83 eV. That puts (+2/+1) 1.03 eV below HSE06's conduction-band bottom. That study's energy at a charge of +1 isn't plain r²SCAN's, whose self-interaction tends to spread a carrier. The trapped electron's energy is taken from its orbital, as calculated in the same structure without that carrier. Not all of that study's levels are settled.", "At a charge of +2, it has 6 O at 1.95 to 2.00 Å, where Ga had 6 O at 1.93 to 2.08 Å. At a charge of 0, it has 6 O at 2.18 to 2.29 Å, where Ga had 6 O at 1.93 to 2.08 Å.", "The defect's own relaxation in DD-RSH-CAM gained 0.05 eV at +2, 0.03 eV at +1 and 0.04 eV at 0. With self-interaction taken out, the study in r²SCAN traps an electron 1.03 eV from the conduction-band bottom, at a charge of +1. Methods can differ by half an eV or more on such a carrier, even on one structure.", "The following capture's numbers are only for information, and aren't settled, since one of its two states isn't counted as stable. At a charge of 0 the defect can capture a hole from the valence-band top, which frees 4.51 eV. The atoms then move, by 2.0 amu^½ Å in mass-weighted distance, and give 1.29 eV to phonons, so the emission peaks at 3.22 eV. Of that relaxation, 0.35 eV is the correction for the cell's size, mostly for the ions' polarisation beyond it. The motion and its forces are only those within the cell. By the forces that set off that motion, the phonons' mean energy is 65 meV, and so the Huang–Rhys factor is 20. That makes the band 0.68 eV wide at half its height in the cold, and 0.74 eV at 300 K. The two states' parabolas cross 2.0 eV up, which is the classical barrier to capture without light. Any error in DD-RSH-CAM's gap passes into these energies. This capture is at the level (+1/0), 4.51 eV above the valence-band top and 1.22 eV below the conduction-band bottom. That isn't among the levels above, since the state at a charge of +1 misses being stable by 0.26 eV where it comes nearest. In that state, with one unpaired electron, it has 6 O at 2.04 to 2.14 Å, where Ga had 6 O at 1.93 to 2.08 Å.", "In our tests on oxides of Zn, Cd or main-group metals, DD-RSH-CAM's gap was usually wider than the measured one, in nine of them by 0.7 eV on average. So this gap may be too wide, and levels may lie nearer one edge or both than is given."]}, "run_times": ["HSE06 single point, with a search for lower states, in our DFT code (80 atoms): 228 s on 8 vCPUs (AMD EPYC).", "HSE06 relaxation, with a search for lower states, in our DFT code, 2 runs (80 atoms): 163 to 401 s each on 8 vCPUs (AMD EPYC).", "HSE06 band edges of the host in our DFT code (10 atoms): 18 s on 16 vCPUs (AMD EPYC).", "HSE06 relaxation of the host's own cell in our DFT code (10 atoms): 97 s on 8 vCPUs (Intel Xeon).", "HSE06 band edges of the host in our DFT code (10 atoms): 29 s on 8 vCPUs (AMD EPYC).", "HSE06 relaxation, with a search for lower states, in our DFT code, 2 runs (80 atoms): 15 to 22 s each on one H200.", "HSE06 relaxation, with a search for lower states, in our DFT code (80 atoms): 24 s on one H100.", "DD-RSH-CAM single point, with a search for lower states, in our DFT code (80 atoms): 378 s on 8 vCPUs (AMD EPYC).", "DD-RSH-CAM relaxation, with a search for lower states, in our DFT code, 4 runs (80 atoms): 300 to 2,105 s each on 8 vCPUs (AMD EPYC, Intel Xeon).", "DD-RSH-CAM band edges of the host in our DFT code (10 atoms): 24 s on 16 vCPUs (AMD EPYC).", "DD-RSH-CAM relaxation of the host's own cell in our DFT code (10 atoms): 240 s on 8 vCPUs (Intel Xeon).", "DD-RSH-CAM band edges of the host in our DFT code (10 atoms): 210 s on 8 vCPUs (Intel Xeon).", "DD-RSH-CAM relaxation, with a search for lower states, in our DFT code (80 atoms): 31 s on one H100.", "HSE06 single point, with a search for lower states, in our DFT code (80 atoms): 20 s on one H200.", "DD-RSH-CAM single point, with a search for lower states, in our DFT code (80 atoms): 22 s on one H100.", "HSE06 single point of a reference in our DFT code, 2 runs (2 to 4 atoms): 36 to 37 s each on 8 vCPUs (AMD EPYC).", "r²SCAN single point, with a search for lower states, in our DFT code, 4 runs (80 atoms): 55 to 83 s each on 8 vCPUs (AMD EPYC).", "r²SCAN single point of a reference in our DFT code, 2 runs (2 to 4 atoms): 4 to 5 s each on 8 vCPUs (AMD EPYC)."]}